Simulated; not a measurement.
{"material": "amorphous Hf₅₈La₂₃Ta₁₉ oxide", "nominal_atomic_percent": {"Hf": 19.46, "La": 7.72, "O": 66.44, "Ta": 6.38}, "how_its_cells_were_made": "The learned potential PET-MAD-S 1.6 cooled 6 melts of about 99 atoms (starting temperature 4300 to 4500 K) at 95 to 99 K/ps, with its pressure corrected to DFT's, to 45% of their starting temperature, and then to 300 K in a few ps. VASP, in r²SCAN+rVV10 without spin, then relaxed each glass's atoms and volume at 0 K. Springs kept the hot anions from pairing. So fast a quench leaves more disorder than a real glass has, and the composition may really crystallise or unmix.", "cell": "Number 5 of 6. One cell's values scatter about the glass's.", "atoms_in_the_cell": {"Hf": 19, "La": 7, "O": 66, "Ta": 7}, "structure": {"method": "A learned potential's quench, last relaxed in r²SCAN+rVV10 by our DFT code.", "cubic_cell_side_angstrom": 10.887, "positions_angstrom": {"Hf": [[8.18, 7.0, 10.47], [7.93, 3.7, 8.68], [0.82, 6.53, 8.56], [4.06, 2.64, 4.61], [3.62, 10.41, 1.21], [3.24, 7.88, 6.76], [3.11, 3.08, 0.42], [3.83, 6.66, 0.14], [3.07, 5.91, 3.64], [6.31, 1.28, 2.46], [0.41, 3.2, 9.56], [6.07, 8.08, 2.13], [6.74, 0.82, 6.83], [10.4, 1.38, 6.4], [9.2, 7.01, 4.12], [6.91, 8.55, 5.47], [5.62, 9.21, 8.72], [8.28, 10.53, 0.3], [6.14, 6.39, 7.85]], "La": [[9.21, 3.85, 1.38], [9.47, 9.28, 7.89], [0.56, 7.59, 1.01], [3.64, 3.98, 7.65], [2.71, 0.37, 7.94], [0.97, 9.43, 4.56], [7.18, 4.23, 5.16]], "O": [[7.44, 7.96, 8.76], [8.04, 2.15, 3.25], [3.48, 9.15, 8.3], [0.1, 10.44, 2.37], [9.55, 6.15, 0.84], [9.71, 1.12, 0.92], [8.77, 0.86, 7.3], [4.29, 8.35, 1.06], [2.89, 9.81, 3.05], [7.31, 9.74, 7.07], [9.33, 3.13, 10.01], [6.54, 6.5, 0.84], [1.0, 3.44, 0.91], [7.59, 7.99, 3.5], [4.05, 6.21, 7.47], [8.83, 3.51, 6.9], [7.67, 8.67, 0.72], [10.08, 9.95, 10.39], [2.62, 7.41, 4.83], [9.14, 8.35, 5.58], [10.43, 4.88, 8.46], [2.44, 6.5, 1.76], [7.99, 10.68, 2.4], [7.02, 1.27, 0.53], [2.2, 1.13, 1.2], [0.96, 1.25, 9.78], [0.58, 10.69, 6.85], [4.01, 2.21, 9.52], [10.49, 2.47, 2.86], [6.15, 4.41, 7.5], [7.54, 5.53, 9.27], [6.02, 2.27, 5.61], [4.62, 10.4, 10.28], [2.13, 1.95, 4.18], [4.54, 1.0, 3.54], [7.04, 3.86, 0.56], [4.95, 6.21, 2.72], [6.73, 2.12, 8.71], [5.5, 10.16, 2.23], [9.97, 0.28, 4.71], [6.16, 10.55, 5.08], [5.7, 3.3, 3.05], [5.2, 8.36, 4.12], [1.25, 4.9, 3.77], [5.19, 0.3, 7.98], [0.57, 2.65, 7.63], [3.44, 2.07, 6.43], [10.87, 3.0, 5.22], [4.44, 4.69, 0.44], [9.67, 5.49, 5.34], [4.69, 1.58, 0.94], [7.06, 6.54, 5.98], [1.82, 9.63, 0.33], [2.21, 4.08, 9.63], [3.24, 9.9, 5.73], [10.12, 7.42, 9.4], [5.37, 8.23, 6.86], [4.0, 4.6, 4.98], [7.72, 5.17, 2.96], [10.79, 7.71, 3.31], [7.07, 10.51, 9.59], [5.11, 7.32, 9.53], [3.16, 3.59, 2.46], [2.09, 6.86, 10.03], [1.45, 5.26, 6.87], [1.19, 7.95, 7.25]], "Ta": [[6.1, 4.8, 1.85], [9.49, 0.82, 2.97], [4.4, 10.07, 4.25], [10.71, 4.39, 6.47], [0.59, 0.2, 0.48], [5.61, 1.17, 10.01], [1.35, 3.2, 3.06]]}}, "density": {"method": "The volume that VASP's r²SCAN+rVV10 gave after the learned potential's quench.", "known_error": "It was 4% from the measured density (root mean square) in 45 oxide glasses and dense films.", "g_per_cm3": 8.6}, "thermal_conductivity": {"method": "Calculated by the harmonic theory of Allen and Feldman, in r²SCAN+rVV10 without spin, by our plane-wave PAW DFT code. That relaxed the cell's atoms again at its volume, to 0.003 eV/Å, and found its force constants by perturbation theory, at 500 eV and Γ. They were interpolated to 4×4×4 wavevectors, with the long-ranged forces of the Born charges. A mode's diffusivity sums its couplings to the others by the heat flux, and we gave that sum's delta function a Gaussian's standard deviation of 1.1 meV, which is four spacings of the lower half of the modes. The modes have Bose–Einstein statistics, and the structure is frozen at every temperature. Anharmonicity, the long free paths of sound waves, any electrons' heat and a film's interfaces are left out.", "known_error": "It usually reads low, and it failed its check on films. For about 55 bulk oxide glasses at room temperature, it gave a median 0.8 of the measured value, and 0.65 to 1.1 for eight in ten. About a quarter of those were measured as diffusivities, which we multiplied by our own heat capacities. For 19 oxide and nitride films the median was 0.8 too, but that range was 0.5 to 1.6, and it predicted the changes between one laboratory's films no better than assuming none. In–Zn and In–Ga–Zn oxides read 0.45 to 0.75, and no oxide of Hf or Zr could be checked. Other temperatures are nearly unchecked, and the cold values can be much lower still, as Si₃N₄'s was at 100 K.", "cautions": ["Some of these results are doubtful; see the notes after them."], "at_300_k_w_per_m_k": 0.822, "along_x_y_and_z_at_300_k_w_per_m_k": [0.835, 0.83, 0.802], "by_temperature_w_per_m_k": {"100 K": 0.423, "150 K": 0.571, "200 K": 0.683, "250 K": 0.765, "300 K": 0.822, "400 K": 0.895, "500 K": 0.935, "600 K": 0.959}, "notes_on_the_results": {"cautions": ["In this cell, some interpolated modes away from Γ are imaginary, and are left out."]}}, "dielectric_response": {"method": "Perturbation theory in r²SCAN+rVV10 by our DFT code, on a shifted 2×2×2 mesh, with the ions' part from the harmonic modes at Γ. One soft mode can dominate that part in a cell.", "known_error": "These weren't themselves checked against measurements. In 356 oxide cells both constants were a median 2% above those of a method in VASP, whose static constant erred by about 25% against measured oxides. That one was 1.6 to 1.8 times too high for five of nine films with much La or Zr, and only 0.4 to 0.6 of the four highest measured constants, those of Nb₂O₅, SrTa₂O₆, LaLuO₃ and a bismuth borate.", "electronic_dielectric_constant": 4.39, "static_dielectric_constant": 21.6, "mean_born_charges_e": {"Hf": 4.94, "La": 4.34, "O": -2.49, "Ta": 5.7}}, "run_times": ["r²SCAN+rVV10 relaxation, perturbation theory with a field and Allen–Feldman sums in our DFT code (99 atoms): 768 s on 16 vCPUs (AMD EPYC)."]}